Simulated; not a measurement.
{"property": "migration barrier, by several methods", "host": "BAs", "host_structure": "zinc-blende", "defect": "interstitial Cl", "charge": 1, "unpaired_electrons": 0, "definition": "The highest point of the lowest path that was found on which the guest can travel without end in at least one direction, counted from the defect's lowest form (a form is a relaxed local minimum), at a fixed charge and spin. As for diffusion in equilibrium, the path needn't pass through that form, though a guest that starts there has to get out of it first. The guest may take a host atom's site while that atom stays beside it (within 3.3 Å for the lowest form, unless the path has a lower one, and about 4.7 Å on the way, or 0.3 Å more in the larger cell). It leaves out the energy to form the defect, and any trapping at others. That path is r²SCAN's, for travel in all three dimensions. A rough first look in r²SCAN tried the charges +1 and −1. This one was taken as the lowest of those over part of the gap. It needn't be the stable one at a given Fermi level.", "in_every_method": "The structures are r²SCAN's, in fixed supercells on the host's r²SCAN lattice, and the other methods' values are at those. A method shares the doubts of those that it builds on. There is no zero-point, thermal or spin–orbit term, and the two functionals have no added dispersion term. The values are for supercells with no spin polarisation, and a state with opposite moments on two parts of the defect can be lower. A charged cell has a uniform background, and no correction, which would nearly cancel in a barrier.", "check_against_measurements": "Only the two functionals were set against measurements of anything like this defect. The search can miss a lower form or path, which no later method would mend, and a measured barrier can include trapping or be along a harder direction.", "methods": [{"method": "r²SCAN", "program": "dft", "how": "Plane-wave PAW DFT, on the host's r²SCAN lattice, with the supercell fixed and all atoms free. Forms were relaxed from many starts and joined by climbing-image elastic bands, in r²SCAN at 420 eV, in 64 sites with 2×2×2 k-points. The search then went on from its low forms and hops in 216 sites with one mean-value k-point. In all it took 43 relaxations and 34 bands in r²SCAN. r²SCAN's barrier is from single points on the deciding structures, at 520 eV with 2×2×2 k-points. Those runs were made earlier, and aren't among the times below.", "known_error": "It missed 10 loosely measured barriers of interstitials, most in nitrides, by 0.43 eV on average (at worst 1.15 too low).", "barrier_eV": 1.65}, {"method": "HSE06", "program": "dft", "how": "r²SCAN's value, plus the change from r²SCAN to HSE06 in self-consistent single points, in 64 sites at 520 eV with 2×2×2 k-points.", "known_error": "With its own structures it did about as well as r²SCAN on those.", "barrier_eV": 1.72}, {"method": "RPA+ on r²SCAN's orbitals", "program": "dft", "how": "r²SCAN's value, plus the change from r²SCAN to exact exchange with random-phase correlation and a local short-range correction, evaluated once on r²SCAN's orbitals. That is for the whole cell of 64 sites at 500 eV, without the cores' correlation, at the one k-point (½, ½, 0).", "known_error": "It wasn't checked on this sort of defect, and was no nearer than r²SCAN to other guests' measured barriers. Another k-point moved its change by up to 0.24 eV in a test with a small gap, and by 0.03 or less in four others.", "barrier_eV": 1.63, "each_run_with_its_scf": ["15.8 minutes on 32 vCPUs, with 18 GiB", "13.9 minutes on 32 vCPUs, with 18 GiB"]}, {"method": "RPA+ on HSE06's orbitals", "program": "dft", "how": "HSE06's value, plus the change from HSE06 to exact exchange with random-phase correlation and a local short-range correction, evaluated once on HSE06's orbitals. That is for the whole cell of 64 sites at 500 eV, without the cores' correlation, at the one k-point (½, ½, 0).", "known_error": "It wasn't checked on this sort of defect, and was no nearer than r²SCAN to other guests' measured barriers. Other k-points moved its change by up to 0.05 eV in five hops in Si and Ge.", "barrier_eV": 1.65, "each_run_with_its_scf": ["13.8 minutes on 32 vCPUs, with 21 GiB", "14.3 minutes on 32 vCPUs, with 22 GiB"]}, {"method": "CCSD(T) embedded in RPA+", "program": "dft", "how": "The value in RPA+ on HSE06's orbitals, plus the change when coupled cluster with singles, doubles and perturbative triples replaces it for 42 electrons on and around 1 Cl, 2 As and 4 B, in the same cell and at the same k-point. It keeps about 8 to 11 virtual natural orbitals for each occupied one, with an MP2 correction for more. The rest of the crystal stays in RPA+.", "known_error": "It wasn't checked on this sort of defect, and was no nearer than r²SCAN to other guests' measured barriers. A larger region or more virtual orbitals moved it by up to 0.03 eV in five simple closed-shell hops.", "doubts": ["Some of these results are doubtful; see the notes after them."], "barrier_eV": 1.58, "each_run_with_its_scf_and_rpa": ["32.1 minutes on 32 vCPUs, with 25 GiB", "31.7 minutes on 32 vCPUs, with 26 GiB"], "notes_on_the_results": {"doubts": ["The region's orbitals weren't clearly set apart from the rest in both structures, so the two regions may not be alike.", "The program warned of embedding_orbital_count_uncertain, as given below."]}}], "warnings_in_those_runs": {"correlation_precision": "With these settings, the correlated method runs partly below double precision.", "embedding_orbital_count_uncertain": "The ccsd_t region doesn't have a well-defined number of occupied orbitals, so its energy can jump between runs."}, "structures": {"about": "r²SCAN's places in the smaller cell, in Å, of the atoms near the change, at the minimum and then at the saddle, where like atoms are paired by nearness. The saddle needn't lie beside the minimum, so the arrows needn't show a single hop, and an atom's periodic image may be nearer to the guest than the place that is shown. A star marks CCSD(T)'s region.", "unit_cell_ang": [[4.784, 0.0, 0.0], [0.0, 4.784, 0.0], [0.0, 0.0, 4.784]], "supercell_ang": [[0.0, 0.0, 9.568], [9.568, 0.0, 0.0], [0.0, 9.568, 0.0]], "atoms": ["Cl* 0.00 0.00 0.00 → -0.04 0.40 0.00", "As* 0.47 1.04 1.74 → -0.04 0.44 2.09", "B* -1.43 -0.96 -0.33 → -1.34 -0.86 -0.37", "B* -1.14 1.88 2.52 → -1.20 1.94 2.63", "B* 1.39 -0.57 2.56 → 1.45 -0.71 2.63", "B* 1.48 1.98 0.10 → 1.56 2.05 -0.21", "As* 0.03 -2.05 -1.39 → 0.07 -1.97 -1.34", "As -2.44 0.53 -1.28 → -2.44 0.55 -1.33", "B 1.29 -0.64 -2.39 → 1.29 -0.63 -2.40", "As 0.13 3.04 3.68 → 0.10 3.05 3.68", "As 2.52 0.60 -1.16 → 2.55 0.59 -1.23", "As -2.29 0.58 3.62 → -2.37 0.62 3.70", "As 0.10 -1.79 3.63 → 0.13 -1.89 3.70", "As 0.12 2.98 -1.13 → 0.10 3.04 -1.22", "As 2.58 0.61 3.70 → 2.57 0.59 3.69", "B -1.10 1.74 -2.34 → -1.11 1.77 -2.39", "As 2.64 3.11 1.26 → 2.52 3.00 1.26", "B -1.10 -0.61 4.81 → -1.11 -0.62 4.83", "As -2.33 -1.86 1.21 → -2.26 -1.77 1.22", "As 2.45 -1.76 1.21 → 2.47 -1.79 1.21", "B 1.26 -3.01 0.00 → 1.27 -3.00 0.01"]}, "run_times": ["r²SCAN single point, in the DFT code, 2 runs (65 atoms): 18 s each on 16 vCPUs (AMD EPYC).", "HSE06 single point, in the DFT code, 2 runs (65 atoms): 89 to 91 s each on 16 vCPUs (AMD EPYC).", "RPA+ single point on r²SCAN's orbitals, in the DFT code, 2 runs (65 atoms): 838 to 952 s each on 32 vCPUs (AMD EPYC).", "RPA+ single point on HSE06's orbitals, in the DFT code, 2 runs (65 atoms): 829 to 862 s each on 32 vCPUs (AMD EPYC).", "CCSD(T) within RPA+ single point on HSE06's orbitals, in the DFT code, 2 runs (65 atoms): 1,902 to 1,929 s each on 32 vCPUs (AMD EPYC)."]}